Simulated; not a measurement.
{"formula": "Zr3Cr2Mn7", "space_group": "R-3m", "property": "relaxed structure and formation energy", "method": {"name": "r²SCAN", "program": "dft", "known_error": "On magnetic metals in our tests, it missed measured formation enthalpies by 0.08 eV per atom and volumes by 2% on average. Its competing phases and elements may have used any of our builds. Put on one zero, their energies agreed within 0.13 meV per atom in nine of ten, but about one magnetic run in fifty ended in another state."}, "notes": ["A learned potential took the relaxation's first steps, and DFT finished it. No distortion of lower symmetry was looked for, except any that an order of spins or orbitals brings, so the crystal may be unstable against one.", "The hull is built from a list of measured and predicted phases of these elements, in the same method. Most of those were relaxed by a learned potential and then loosely by DFT, which in a few left the potential's cell as it was.", "In our tests the cohesive energies of 22 transition metals missed by 0.4 eV per atom on average, and a compound carries its elements' errors in proportion.", "The states at the Fermi level are averaged over about 0.1 eV.", "A label such as Zr1 counts that element's sites, in the structure's order.", "Our list of phases has no other structure of this formula, so none was compared.", "r²SCAN puts the magnetic metals Cr, Fe and Co too low in energy beside many of their compounds, so one that has been made can seem unstable, most of all where that element is among its competing phases. In our tests, the formation energies of CoSb, Co₂P, Zr₂Co, HfCo₂, FeGe, FeSi and Cr₃Si lay about 0.1 to 0.2 eV per atom above measured ones, but those of Pt's alloys with Cr or Fe (CrPt₃, FePt, FePt₃ and Fe₃Pt) lay about as far below.", "r²SCAN can give a metal moments that are too large, or that the real one lacks, and can choose the wrong order.", "r²SCAN's large moments on Mn made several metals' volumes over 5% too large in our tests."], "values": {"formation_energy_eV_per_atom": -0.027, "energy_above_hull_meV_per_atom": 101, "cohesive_energy_eV_per_atom": 3.91, "band_gap_eV": 0.0, "states_at_fermi_level_per_eV_per_atom": 0.73, "unenhanced_sommerfeld_coefficient_mJ_per_K2_per_mol_of_atoms": 1.71, "density_g_per_cm3": 6.56, "volume_Å3_per_atom": 16.09, "magnetic_order": "ferrimagnetic", "kind_of_order_is_decided_in_this_method": true, "net_moment_μB_per_formula_unit": 6.67, "dimensions_of_bonding": 3, "is_polar": false, "nearest_neighbours_Å": {"Mn–Mn": 2.51, "Cr–Mn": 2.52, "Zr–Mn": 2.97, "Zr–Cr": 3.05}, "neighbours": {"Zr1": "6 Cr at 3.05 Å, 12 Mn at 3.32 Å and 2 Zr at 3.43 Å", "Zr2": "12 Mn (3 at 2.97, 6 at 2.99 and 3 at 3.10 Å) and 4 Zr (3 at 3.25 and 1 at 3.43 Å)", "Cr": "6 Mn (3 at 2.52 and 3 at 2.53 Å), 3 Zr at 3.05 Å and 3 Cr at 3.05 Å", "Mn1": "6 Mn at 2.51 Å and 6 Zr at 3.10 Å [icosahedron]", "Mn2": "5 Mn (1 at 2.51, 2 at 2.60 and 2 at 2.67 Å), 2 Cr at 2.52 and 2.53 Å and 5 Zr (1 at 2.97, 2 at 2.99 and 2 at 3.32 Å) [icosahedron]"}, "lowest_mixture_of_other_formulas": [{"formula": "ZrMn2", "space_group": "P6_3/mmc", "share_of_atoms": 0.75, "formation_energy_eV_per_atom": -0.171, "structure_is_from": "the Materials Project"}, {"formula": "Cr", "share_of_atoms": 0.167}, {"formula": "Mn", "share_of_atoms": 0.083}], "energy_above_that_mixture_meV_per_atom": 101}, "structure": {"cell": {"a": 5.276, "c": 24.026}, "sites": [["Zr", "3a", 0, 0, 0], ["Zr", "6c", 0, 0, 0.1428], ["Cr", "6c", 0, 0, 0.3337], ["Mn", "3b", 0, 0, 0.5], ["Mn", "18h", 0.1646, 0.8354, 0.2493]], "relaxed_in": "r²SCAN", "before_relaxation": {"source": "a calculated one from the Alexandria database", "space_group": "R-3m", "cell": {"a": 5.027, "c": 23.195}, "sites": [["Zr", "3a", 0, 0, 0], ["Zr", "6c", 0, 0, 0.1424], ["Cr", "6c", 0, 0, 0.3328], ["Mn", "3b", 0, 0, 0.5], ["Mn", "18h", 0.1658, 0.8342, 0.2505]]}}, "notes_on_the_results": {"notes": ["The formation energy is relative to ω-Zr (lower in r²SCAN than its usual form), antiferromagnetic bcc Cr and antiferromagnetic δ-Mn (lower in r²SCAN than its usual form)."]}, "run_times": {"relaxation_and_ground_state": ["The learned potential PET-OMat, first guess at the structure, which DFT may not use (12 atoms): 13 s on 4 vCPUs (AMD EPYC).", "r²SCAN single point (12 atoms, 64 k-points, spin-polarised): 2.9 min on 4 vCPUs (AMD EPYC).", "r²SCAN relaxation, 7 runs (spin-polarised): from 25 s (12 atoms, 256 k-points, 8 steps) to 76 s (24 atoms, 96 k-points, 10 steps) on 16 vCPUs, summing to 5.8 min.", "r²SCAN single point, 12 runs (12 atoms, spin-polarised, light settings): from 15 s to 29 s (both of those: 196 k-points) on 4 vCPUs (AMD EPYC), summing to 4.0 min.", "r²SCAN single point, 46 runs (spin-polarised): from 8 s (12 atoms, 196 k-points, light settings) to 1.7 min (12 atoms, 500 k-points) on 16 vCPUs, summing to 17 min.", "r²SCAN single point with band energies (12 atoms, 500 k-points, bands at 150 k-points, spin-polarised): 24 s on 16 vCPUs (AMD EPYC).", "Together these used 6.6 vCPU-hours."]}}